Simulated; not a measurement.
{"formula": "Pd5Se8", "space_group": "F-43m", "property": "electron–phonon coupling and superconductivity", "method": {"name": "An attempt at harmonic phonons and their coupling to the electrons by linear response in r²SCAN, without spin–orbit coupling, and then at the isotropic Eliashberg equations, with an assumed μ* of 0.13, the conventional value (arXiv:cond-mat/9604124), which we take at the phonons' root mean square energy", "program": "dft"}, "notes": ["The DFT code relaxed the crystal again in r²SCAN, where its volume is the same. Linear response gave its harmonic phonons and their coupling to the electrons, on a mesh that stands for a supercell 15 Å wide. The electrons' smearing of 0.4 eV, with which the phonons were calculated, can hide a weak charge-density wave. For the sums over the Fermi surface, the phonons and their coupling were interpolated onto a much denser mesh."], "caution": "Some of these results are doubtful; see the notes after them.", "structure": {"cell": {"a": 10.49}, "sites": [["Pd", "4a", 0, 0, 0], ["Pd", "16e", 0.3768, 0.3768, 0.3768], ["Se", "16e", 0.1359, 0.1359, 0.1359], ["Se", "16e", 0.6158, 0.6158, 0.6158]], "relaxed_in": "r²SCAN", "starting_structure": "a calculated one from the Alexandria database"}, "values": {"electron_phonon_coupling_lambda": null, "superconducting_temperature_K": null}, "ground_state": {"method": "r²SCAN", "program": "dft", "energy_above_hull_meV_per_atom": 45, "magnetic_order": "none"}, "notes_on_the_results": {"notes": ["No value is given. It is a semimetal or a poor metal, with a plasma energy of 1.5 eV in r²SCAN, whose few carriers depend too much on the functional and the mesh.", "The run's numbers follow all the same. They may be far off.", "Coupling: λ = 0.28, with 0.35 states per eV per atom at r²SCAN's Fermi level. The phonons that couple have a logarithmic mean of 9.9 meV and a root mean square of 16.7 meV, so λ⟨ω²⟩ = 77 meV². That product goes inversely as the mass of the atoms that move, so it weighs light atoms most, and compares the strength of scattering only between crystals of like masses. The highest phonon is 30.3 meV.", "Phonons under 12.9 meV give half of λ. By wavevector, the 24% of the zone that couples most strongly gives half. The three lowest of the 39 branches give 33%. By the atoms that move, Pd gives 0.12 and Se gives 0.16.", "Transition: the isotropic Eliashberg equations give none down to 0.1 K with an assumed repulsion of μ* = 0.13, or even 0.10.", "The coupling makes the electrons 1 + λ = 1.28 times as heavy, and with that their heat capacity over the temperature is γ = 13.68 mJ/(mol K²) per formula unit. The bands alone give a plasma energy of E = 1.5 eV and a Fermi speed of v = 0.23 × 10⁶ m/s, in the mean over directions. With no isotropic transition, no gap, penetration depth or coherence length is given.", "With an eighth of the points on the mesh for the Fermi surface, λ comes out within 1%. The full mesh's density of states is within 3% of the converged one. The phonons' own mesh wasn't refined."], "on_the_method": {"known_error": "In our tests on 39 superconductors it gave 0.3 to 5.5 times the measured transition temperature, and typically 1.3 times, on 20 its λ was typically 1.5 times the value inferred from experiment, and a few metals that hardly superconduct, or don't, got transitions of up to 12 K. Those runs had passed the checks that this one failed."}}, "run_times": {"this_property": ["r²SCAN single point, 2 runs (13 atoms): 6 s (3×3×3 k-mesh) and 21 s (7×7×7 k-mesh) on 4 vCPUs (Intel Xeon).", "r²SCAN relaxation (13 atoms, 5×5×5 k-mesh, 2 steps): 31 s on 4 vCPUs (Intel Xeon Platinum 8175M).", "r²SCAN DFPT electron–phonon coupling with its ground state, Boltzmann resistivity and Eliashberg equations (13 atoms, 4×4×4 k-mesh, 2×2×2 q-mesh, 12×12×12 fine k- and q-mesh): 3.8 min on 60 vCPUs (AMD EPYC).", "Together these used 3.8 vCPU-hours."]}}